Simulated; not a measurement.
{"formula": "RaRuF6", "space_group": "R-3m", "property": "refractive index and optical absorption", "method": {"name": "r²SCAN by independent particles, moved to HSE06's gap, without excitons, local fields, phonons or spin–orbit coupling", "program": "dft", "known_error": "We have no test on magnets, and in our tests on 54 other crystals with direct gaps over 1.2 eV, it missed the refractive index measured below the gap by 3% on average."}, "notes": ["Spin–orbit coupling, which is left out, may change the gap and this spectrum.", "The onsets share the error of HSE06's gap. In our one test on a magnet of a 4d or 5d metal HSE06's gap was about 2 eV wider than the measured one, and in 44 magnetic insulators of 3d metals it missed by 0.7 eV on average.", "The remaining notes are on the crystal's structure and ground state.", "Nearly all the compounds of Ra from which the hull is built are copies of like elements' compounds, so a missing competing phase is likelier than usual.", "The magnetic orders were compared without spin–orbit coupling, which is strong on Ru, and can change which is lowest.", "r²SCAN can choose the wrong magnetic order, or give one to a crystal that really has none."], "caution": "Some of these results are doubtful; see the notes after them.", "structure": {"cell": {"a": 7.645, "c": 7.303}, "sites": [["Ra", "3a", 0, 0, 0], ["Ru", "3b", 0, 0, 0.5], ["F", "18h", 0.1174, 0.8826, 0.6554]], "relaxed_in": "r²SCAN", "starting_structure": "a guess, made by putting other elements into another crystal's structure, with its cell estimated from like compounds, by learned potentials and a fit to DFT's volumes"}, "values": {"refractive_index_at_long_wavelengths": 1.65, "electronic_permittivity": 2.72, "refractive_index_at_589_nm": 1.68, "refractive_index_at_589_nm_by_polarisation": {"across c": 1.67, "along c": 1.69}, "birefringence_at_long_wavelengths": 0.026, "birefringence_at_589_nm": 0.032, "abbe_number": null, "onset_of_direct_absorption_at_1_per_μm_eV": 2.5, "onset_above_band_gap_eV": 0.07, "onset_of_direct_absorption_at_10_per_μm_eV": 6.1, "direct_absorption_at_589_nm_per_μm": 0, "efficiency_of_an_ideal_solar_cell_0.5_μm_thick_by_direct_absorption_percent": 3.3}, "ground_state": {"method": "r²SCAN", "program": "dft", "energy_above_hull_meV_per_atom": 0, "magnetic_order": "antiferromagnetic", "kind_of_order_is_decided_in_this_method": false}, "notes_on_the_results": {"notes": ["Every transition is moved up by 1.83 eV, which makes the least direct gap 2.49 eV, as in HSE06. The band gap in HSE06 is 2.43 eV, and without phonons nothing is absorbed between the two.", "The transition across r²SCAN's least direct gap is forbidden or nearly so: its Kane energy 2|p|²/m is under 0.01 eV. No transition at that point up to 3.0 eV higher has a mean Kane energy of 1 eV.", "Some polarisation reaches 1 per μm at 2.49 eV, and each has done so by 3.30 eV. But they don't all reach it at once until 5.87 eV.", "Up to 9 eV, the mean ε₂, smoothed by 0.1 eV, has peaks of 0.18 at 4.1 eV, 2.4 at 6.6 eV and 0.41 at 7.6 eV.", "The mean index rises by 0.0277 from 656 to 486 nm, for an Abbe number of 24.4, which doesn't count, since the crystal absorbs at or near those wavelengths.", "Sunlight (AM1.5G) offers 7.1 mA/cm² above the band gap of 2.43 eV, of which a film 500 nm thick on a mirror, with no reflection at its front, absorbs 1.7 by direct transitions. With only the radiative loss of a perfect absorber with that gap, a film's efficiency would be 3.3%. That is as uncertain as the absorption near the edge.", "The shift exceeds the gap that it corrects, so the strength of the absorption near the edge is uncertain. Where that absorption is strong, the index is uncertain too, even at long wavelengths. In a magnet one shift for all transitions is crude, and those within an ion's own shell, which colour many such crystals, are missing.", "The order of its spins splits polarisations that the given structure makes alike, so the spread of the onsets is unsure, and the birefringence may owe something to that order.", "The remaining notes are on the crystal's structure and ground state.", "The magnetic order is undecided, since the lowest states are too close to rank with confidence.", "Without a U, the gap in r²SCAN of a compound with moments on an open d shell can be several times too narrow."]}, "run_times": {"this_property": ["HSE06 single point with band energies (16 atoms, 36 k-points, bands at 8 k-points, spin-polarised): 45 s on 32 vCPUs (Intel Xeon).", "r²SCAN single point with independent-particle optics, 2 runs (16 atoms, 250 k-points, spin-polarised): 52 s (1 k-point for the optics, 42 empty bands) and 58 min (72 empty bands, k·p interpolation between the k-points) on 16 vCPUs (Intel Xeon).", "Together these used 16 vCPU-hours."]}}